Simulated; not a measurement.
{"formula": "SiP2Se6", "space_group": "R3", "property": "Raman spectrum", "method": {"name": "harmonic modes at Γ, from force constants by displacements in r²SCAN+rVV10, and Born charges and Raman tensors by perturbation theory in r²SCAN, with Placzek's formula for a powder's areas at 532 nm and 300 K, off resonance", "program": "The DFT code, with our own scripts for the modes, their symmetries and their areas", "known_error": "In our tests on 40 insulators, half of 110 measured Raman lines were met within 1.4%, and nine in ten within 7%; the line of largest area was the one that is measured strongest in 8 of 10 crystals (whose spectra we took from memory), and no efficiency was set against a measured one."}, "notes": ["Strongest means of largest area. Widths aren't calculated, and a narrow line may stand taller.", "Only a few kinds of bond are examined in naming a mode's motion, so it may also stretch others.", "Polar modes are given at their transverse frequencies, with only the Raman area that is scattered within about 15 cm⁻¹ of those. Their longitudinal and oblique waves scatter at other frequencies, and are left out of the lines, the total and the shares.", "Stability away from Γ wasn't calculated.", "The remaining notes are on the crystal's structure and ground state.", "The gap in r²SCAN+rVV10 is typically 20 to 30% too narrow, by our tests."], "caution": "Some of these results are doubtful; see the notes after them.", "structure": {"cell": {"a": 6.192, "c": 19.781}, "sites": [["Si", "3a", 0, 0, 0], ["P", "3a", 0, 0, 0.2768], ["P", "3a", 0, 0, 0.3874], ["Se", "9b", 0.0062, 0.3055, 0.0821], ["Se", "9b", 0.0055, 0.703, 0.9169]], "relaxed_in": "r²SCAN+rVV10", "starting_structure": "a calculated one from the Alexandria database"}, "values": {"lines_allowed_by_symmetry": 16, "strongest_line_cm-1": 210, "strongest_line_percent_of_area": 54, "strongest_line_efficiency_1e-9_per_cm_per_sr": 11000, "total_efficiency_1e-9_per_cm_per_sr": 20000, "lines": [{"frequency_cm-1": 67, "symmetry": "E", "area_percent_of_strongest": 2, "kinetic_energy_and_motion": "Se 97%"}, {"frequency_cm-1": 92, "symmetry": "A", "area_percent_of_strongest": "<1", "kinetic_energy_and_motion": "Se 95%; turns P₂Se₆ groups"}, {"frequency_cm-1": 99, "symmetry": "A", "area_percent_of_strongest": 5, "kinetic_energy_and_motion": "Se 100%; bends P₂Se₆ groups"}, {"frequency_cm-1": 101, "symmetry": "E", "area_percent_of_strongest": 8, "kinetic_energy_and_motion": "Se 94%; bends P₂Se₆ groups"}, {"frequency_cm-1": 130, "symmetry": "E", "area_percent_of_strongest": 9, "kinetic_energy_and_motion": "Se 94%; bends P₂Se₆ groups"}, {"frequency_cm-1": 138, "symmetry": "A", "area_percent_of_strongest": "<1", "kinetic_energy_and_motion": "Se 60%, P 34%; bends P₂Se₆ groups"}, {"frequency_cm-1": 163, "symmetry": "E", "area_percent_of_strongest": 4, "kinetic_energy_and_motion": "Se 89%; bends P₂Se₆ groups"}, {"frequency_cm-1": 168, "symmetry": "A", "area_percent_of_strongest": 23, "kinetic_energy_and_motion": "Se 99%; bends P₂Se₆ groups"}, {"frequency_cm-1": 171, "symmetry": "E", "area_percent_of_strongest": 29, "kinetic_energy_and_motion": "Se 94%; bends P₂Se₆ groups"}, {"frequency_cm-1": 210, "symmetry": "A", "area_percent_of_strongest": 100, "kinetic_energy_and_motion": "Se 98%; stretches P–Se symmetrically"}, {"frequency_cm-1": 260, "symmetry": "E", "area_percent_of_strongest": "<1", "kinetic_energy_and_motion": "Si 80%; stretches Si–Se"}, {"frequency_cm-1": 261, "symmetry": "A", "area_percent_of_strongest": "<1", "kinetic_energy_and_motion": "Se 46%, P 37%, Si 17%; stretches P–Se symmetrically"}, {"frequency_cm-1": 394, "symmetry": "A", "area_percent_of_strongest": "<1", "kinetic_energy_and_motion": "Si 67%, P 18%, Se 15%; stretches Si–Se"}, {"frequency_cm-1": 421, "symmetry": "E", "area_percent_of_strongest": "<1", "kinetic_energy_and_motion": "P 81%, Se 19%; stretches P–Se antisymmetrically"}, {"frequency_cm-1": 438, "symmetry": "E", "area_percent_of_strongest": "<1", "kinetic_energy_and_motion": "P 79%; stretches P–Se antisymmetrically"}, {"frequency_cm-1": 496, "symmetry": "A", "area_percent_of_strongest": 2, "kinetic_energy_and_motion": "P 98%; stretches P–P"}], "optical_modes_by_where_symmetry_allows_them": {"Raman and infrared": "8A + 8E"}, "mean_electronic_permittivity": 8.33}, "ground_state": {"method": "r²SCAN+rVV10", "program": "dft", "energy_above_hull_meV_per_atom": 12, "magnetic_order": "none"}, "notes_on_the_results": {"notes": ["In the vibration at 210 cm⁻¹, with the largest move of an atom taken as 0.1 Å, the first-order changes of length include +0.07 Å for P–P (2.19 Å long), +0.09 Å for P–Se (2.21 Å long) and −0.02 Å for Si–Se (2.48 Å long).", "For the three strongest lines, the sites with at least 15% of the kinetic energy are: Se2 (50%) and Se1 (49%) in the A line at 210 cm⁻¹; Se2 (53%) and Se1 (41%) in the E line at 171 cm⁻¹; Se2 (50%) and Se1 (49%) in the A line at 168 cm⁻¹. An element's sites are numbered in the structure's order.", "With a least direct gap of only 1.41 eV in r²SCAN+rVV10, the Raman strengths are rough, and in our test a gap of 1.2 eV gave ZnO the wrong strongest line. They grow fast as a gap narrows, so any error in the gap shows in them, and a laser of 2.33 eV that is near the real gap, or above it, gives other strengths, by resonance."]}, "run_times": {"this_property": ["r²SCAN+rVV10 finite-difference Γ-point phonons with their ground state (9 atoms, 100 k-points): 2.5 min on 16 vCPUs (Intel Xeon).", "r²SCAN DFPT permittivity and Born charges with their ground state (9 atoms, 100 k-points, further k-points of its own for the field's response): 88 s on 16 vCPUs (Intel Xeon).", "r²SCAN DFPT Raman tensors and χ⁽²⁾ with their ground state (9 atoms, 4×4×4 k-mesh, 6×6×6 k-mesh for the density and further k-points of its own for the field's response): 14 min on 16 vCPUs (Intel Xeon).", "Together these used 4.8 vCPU-hours."]}}